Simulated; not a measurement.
{"formula": "Mg10In6Ga", "space_group": "P-31m", "property": "plasma frequency and Fermi velocity", "method": {"name": "r²SCAN", "program": "The DFT code and BoltzTraP2 26.3.1", "known_error": "In our tests on 28 metals, its plasma frequencies missed the measured ones by 13% in the median and were mostly too high, most of all in the magnets Fe and FeSn, at 1.7 and 2.6 times the measured."}, "notes": ["BoltzTraP2 interpolated the bands from 9842 irreducible k-points. The sums over the Fermi surface are at 300 K, without spin–orbit coupling. The plasma frequency is Drude's, unscreened. All electrons are taken to have one mean free path λ, which isn't calculated. Correlations that make electrons heavier are left out."], "values": {"plasma_frequency_eV": 5.64, "rms_fermi_velocity_1e5_m_per_s": 8.21, "resistivity_times_mean_free_path_1e-16_ohm_m2": 13.6, "lowest_plasma_frequency_eV": 5.6, "highest_plasma_frequency_eV": 5.72, "resistivity_times_mean_free_path_along_best_axis_1e-16_ohm_m2": 13.4, "resistivity_times_mean_free_path_along_worst_axis_1e-16_ohm_m2": 13.6}, "structure": {"cell": {"a": 8.645, "c": 6.007}, "sites": [["Mg", "2c", "1/3", "2/3", 0], ["Mg", "2d", "1/3", "2/3", 0.5], ["Mg", "6k", 0.2641, 0, 0.2742], ["In", "6k", 0.3866, 0, 0.7587], ["Ga", "1a", 0, 0, 0]], "relaxed_in": "r²SCAN", "starting_structure": "a calculated one from the Alexandria database"}, "ground_state": {"method": "r²SCAN", "program": "dft", "energy_above_hull_meV_per_atom": 59, "magnetic_order": "none"}, "notes_on_the_results": {"notes": ["The plasma frequency is 5.60 eV in the ab plane and 5.72 along c, with a root mean square of 5.64. On their own k-mesh, these sums have 0.41 states per eV and atom at the Fermi level.", "The resistivity times λ is 13.6 × 10⁻¹⁶ Ω m² in the ab plane and 13.4 along c, with a harmonic mean of 13.6."]}, "run_times": {"this_property": ["r²SCAN single point with band energies, 19 runs (17 atoms, 175 k-points): from 10 s (bands at 168 k-points) to 2.5 min (bands at 1,715 k-points) on 16 vCPUs, summing to 23 min.", "BoltzTraP2, band interpolation and Boltzmann transport, 5 runs (17 atoms): from 8 s (11 bands, 44 irreducible k-points) to 15 s (11 bands, 1,166 irreducible k-points) on 4 vCPUs (Intel Xeon), summing to 53 s.", "BoltzTraP2, band interpolation and Boltzmann transport, 2 runs (17 atoms, 11 bands): 62 s (3,430 irreducible k-points) and 6.0 min (9,842 irreducible k-points) on 32 vCPUs.", "Together these used 9.9 vCPU-hours."]}}